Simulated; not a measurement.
{"formula": "MgCoZn2", "space_group": "I4/mmm", "property": "optical response and colour of a metal", "method": {"name": "r²SCAN", "program": "dft", "known_error": "In our tests on 21 metals, its reflectance near 633 nm missed the measured one by 4 percentage points in the median, but by 19 to 28 in copper, TiN and AuAl₂, and in an earlier test by 38 in VN."}, "notes": ["The spectrum is that of independent particles, without local fields or spin–orbit coupling. The free electrons' damping isn't calculated, but taken as 0.1 eV. The transitions between bands are smeared by 0.1 eV, and their lifetimes, which would smooth peaks and dips, are left out.", "A reflectance is a flat surface's at normal incidence, and the colour is that of its mirror reflection in daylight. They and ε are means over polarisations. The film is free-standing and has that mean ε, and the sunlight is AM1.5G. The sphere is far smaller than the wavelength, and a value for a range is a mean over photon energy. The dip is the lowest clear local minimum from 390 to 750 nm, and its place is only rough.", "These are the figures of the magnetic order that is given, and can change much with that order. The plasma energy and colour can be far off if the moments are false.", "The lowest plasmon is taken as the first energy at which ε₁ rises through zero with an ε₂ under 2, or under 5 if that zero is sharp. The strongest peak of energy loss can lie far higher. Over 8 eV ε₁ often grazes zero, so the plasmon can be many eV wide, and another zero could have counted. Its energy hasn't been tested against measurement.", "The remaining notes are on the crystal's structure and ground state.", "r²SCAN puts the magnetic metals Cr, Fe and Co too low in energy beside many of their compounds, so one that has been made can seem unstable, most of all where that element is among its competing phases.", "r²SCAN can give a metal moments that are too large, or that the real one lacks, and can choose the wrong order."], "values": {"unscreened_plasma_energy_of_free_electrons_eV": 4.9, "least_unscreened_plasma_energy_over_polarisations_eV": 3.74, "polarisation_of_plasmon_and_onset": "across c", "lowest_plasmon_eV": 13.89, "interband_onset_eV": null, "reflectance_percent": {"450 nm": 60, "550 nm": 57, "633 nm": 55, "650 nm": 54}, "permittivity_at_633_nm": {"ε1": 8.5, "ε2": 27}, "dip_in_reflectance": {"wavelength_nm": 670, "reflectance_percent": 53}, "interband_ε2": {"0.5 eV": 7.1, "0.75 eV": 14, "1 eV": 21, "1.25 eV": 32, "1.5 eV": 32, "2 eV": 28, "3 eV": 20, "5 eV": 6.0}, "colour_CIELAB": {"L*": 80, "a*": 0, "b*": -3, "C*": 3}, "sunlight_absorbed_by_an_opaque_piece_percent": 42, "daylight_through_a_10_nm_film_percent": 15, "width_of_hyperbolic_range_eV": 0.0, "absorption_of_a_small_sphere_in_water_um2_per_um3": {"400 to 700 nm": 10, "700 to 1350 nm": 4.3}, "mean_interband_ε2_from_800_to_2500_nm": 22}, "structure": {"cell": {"a": 3.721, "c": 7.95}, "sites": [["Mg", "2a", 0, 0, 0], ["Co", "2b", 0, 0, 0.5], ["Zn", "4d", 0, 0.5, 0.25]], "relaxed_in": "r²SCAN", "starting_structure": "a calculated one from the Alexandria database"}, "ground_state": {"method": "r²SCAN", "program": "dft", "energy_above_hull_meV_per_atom": 107, "magnetic_order": "ferromagnetic"}, "notes_on_the_results": {"notes": ["The free electrons' plasma energy is 4.90 eV (5.4 across c and 3.7 along c). The plasmon is given for light polarised across c, where the crystal conducts best. That polarisation's ε₁ first rises through zero at 0.92 eV, but with an ε₂ of 22 that is too damped to count as a plasmon. The lowest zero that is sharp, or has little loss, is the plasmon at 13.89 eV.", "Up to 8 eV, the mean ε₂ of the transitions between bands has local peaks of 33 at 1.4 eV and 29 at 2.4 eV. For light polarised across c, the ε₂ of the transitions between bands is already over 1 at 0.3 eV, the lowest energy that is looked at, so no onset is given. A clear window, in which it stays under 1 just above the plasmon, is looked for only where the plasmon lies under 5 eV.", "The absorption of a small sphere of it in water has no strong, clear peak between 0.5 and 5 eV, but rises to 72 μm² per μm³ by 5 eV. The sphere's plasmon needs ε₁ near −3.5 and a small ε₂.", "From 0.58 eV to 0.91 eV, ε₁ is negative for one polarisation and positive for another. But to count as hyperbolic it has to be larger in size than ε₂ in both, and no such range is 0.05 eV wide. Within that stretch it comes nearest at 0.70 eV, where ε is −21 + 21i across c and 14 + 15i along c."]}, "run_times": {"this_property": ["r²SCAN single point with independent-particle optics (4 atoms, 4,800 k-points, 50 bands, k·p interpolation between the k-points, spin-polarised): 4.0 min on 4 vCPUs (Intel Xeon)."]}}